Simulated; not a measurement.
{"film": "Rh", "face": "Rh(111)", "precursor": "Rh(MeCp)(chd)", "co_reactants": ["H2O"], "abbreviations": {"MeCpH": "1-methylcyclopentadiene, C6H8", "MeCp": "methylcyclopentadienyl, C6H7", "chd": "1,3-cyclohexadiene, C6H8", "C6H6": "benzene, C6H6"}, "about": "A calculated cycle of thermal atomic layer deposition (ALD), in growth on one face of the film itself, so it says nothing of nucleation on another material. Its values are calculated, and use a measurement only where they say so. The precursor and the process may never have been tried, and volatility wasn't calculated. * marks an adsorbed species, (g) a gas and (s) a solid. Formulas show which atoms are joined, and no multiple bonds.", "caveat": "In rev-vdW-DF2's tests of this slab with Cl, CO and an adatom, a finer k-mesh than the energies' moved an energy of adsorption by up to 0.01 eV (0.6%), a wider cell (where the site was the same) by 0.04 eV (2.1%), and more held layers by 0.06 eV (3.0%), where the percentages are of those energies' mean size. The clean slab has no moment in rev-vdW-DF2, but r²SCAN+rVV10 has a magnetic state that is 3 meV an atom lower, which isn't used.", "series": ["Thermal ALD on Rh(111) with H2O, in which the metal's precursor changes", "Thermal ALD on Rh(111) from Rh(MeCp)(chd), in which the co-reactant changes", "Thermal ALD from Rh(MeCp)(chd) and H2O, in which the film or its face changes"], "conditions": "Rh(MeCp)(chd) at 10 Pa for 2 s, then H2O at 100 Pa for 10 s, each followed by 5 s in vacuum.", "method": {"slab": "The slab was cut from the crystal at rev-vdW-DF2's lattice (a = 3.811 Å), and is 6.6 Å thick, with its lowest 50% of atoms held.", "dft": "Plane-wave PAW DFT in our DFT code. Each adsorbed fragment and each step was calculated alone on a slab about 11 to 14 Å wide. Learned potentials proposed poses and paths, and rev-vdW-DF2 gave the structures and the adsorbates' harmonic vibrations. r²SCAN+rVV10, optB88-vdW and RPBE are single points on those. optB88-vdW is close kin to rev-vdW-DF2, so their agreement shows little. RPBE has no dispersion, and can leave a molecule unbound on those structures, which acts as a false barrier to its landing, so its kinetics means little for bulky precursors. r²SCAN+rVV10 would make this slab a magnet, so for states with a moment it ran without spin, and rev-vdW-DF2's change with spin was added. ", "network": "The steps were listed by rule: the loss of each ligand, the scissions of small fragments, chosen transfers of H and of ligands, and the ways to volatile products. A step outside that list may be faster. A metal complex or silane that any of our cycles doses is taken only in the pose in which it lands, even where a step makes it on the face. Some have a form that is lower by 0.2 to about 2 eV, so such a step can be far too slow. A larger ligand breaks down only by the one or two routes that a rough search with the learned potential PET-MAD found easiest, and takes H in one order. That choice matters: for one Ru precursor, adding other cycles' carbon fragments cut the growth 7 to 600 times, and the precursor's own deposition thousands of times.", "rates": "Harmonic transition-state theory, on the adsorbates' own modes less a saddle's lowest, with those under 50 cm⁻¹ raised to that, and ideal gases with their full entropy. There's no tunnelling, and equivalent paths count once. Diffusion and a molecule's landing in its adsorbed state are assumed to have no barrier. An atom joins or leaves a solid, with no barrier, as a bare adatom. On a flat face a lone one usually lies well above the solid, so the last ligand may leave more easily at a real step or island. A metal atom can also do so with one of the face's O, as at a kink, and in a further run with one halogen. Either can give etching, which may or may not be real. Where DFT's layers of a compound film's own elements, or of Al or Zn, gather into islands, atoms also pass straight between those and the solids, which can speed etching as well as growth, though a step's values are a lone adatom's. Other atoms first have to leave theirs.", "simulation": "Our own mean-field rate equations, with 15 sites a nm² and nothing fitted to measurements, ran from the clean face for up to 100 cycles. Residues can go on building up for thousands, so even a growth that isn't marked as still changing may later fall, or stop. By-products never return, one with a metal, Si or B but no C or H leaves no faster than its vapour pressure in that functional allows (where it isn't also a reactant, and the calculated solids and 100 Pa of O2 can make it up; RPBE's is often many powers of ten above the others', and can give false etching), and the face keeps its structure. In a cycle, residues stay on top and block the face, and a solid that their chemical potentials favour is only noted. The precursor was also run by itself, on the steps that all its cycles on this face share, and once more with its metal's carbides, nitrides, oxides and phosphides free to grow and one atomic layer of the film within reach. Any carbon of its own can also become graphite, with no barrier, in a third such run, and in no other. In those three its own O, and its N except on a nitride, are crowded as its other fragments are. No other solid has a surface of its own, so the model can miss the growth of an oxide that ends a real window. The cycles ended sooner only where they repeated exactly, or were very slow to integrate. Any others are marked as still changing if their deposit varied by over 5% plus 0.005 atoms a nm² in the last 30, unless they swing. A swing's mean can depend on the time steps. Bare foreign adatoms that are under 1e-20 a site name no solid, unless the face also holds islands of them, or bare carbon chains.", "crowding": "A fragment's binding weakens as in DFT's layers of it, or of one with the same two or more atoms other than H, and steeply beyond the densest, which a small cell can make too sharp for a large ligand. Any other, and NH3, is raised by the layer's spreading pressure times its van der Waals footprint, and if it's volatile by at most its binding. Any attraction in DFT's layers is left out, unless single atoms gather into islands. A gas with a calculated vapour pressure counts as volatile above 1e-4 Pa, a sharp switch that can itself start or stop the growth. Only this cycle's own layers lend their curves, so another cycle on this face may crowd the same fragment differently. A molecule that may lie on top of the layer takes almost no room, so one that evaporates slowly can pile up past a layer. A metal complex's saddle is raised as its reactants are, and any other by the mean of its two sides. There are no hydrogen bonds between unlike species, so NH3 and H2O are hindered too much. In 5678 of our rev-vdW-DF2 calculations of a fragment or a saddle in a layer of another, made after this rule was chosen, the mean rise was 0.52 eV, and 0.80 eV by this rule, whose mean error was 0.50 eV (77% of the rises' mean size). 40% of those layers were of O, CO, Cl or F, and 75% on pure metals. A full layer can jam, since a step's products need their whole size in it, which can give a false lack of growth. Growth can be very sensitive to those sizes: making one residue 7% smaller cut one cycle's a hundredfold, and giving fragments that differ only in H their own sizes, in place of one, moved some onsets by over 200 K, in several functionals alike. The model also assumes that H crowds only H, that bare metal atoms crowd only each other, that a co-reactant's own O, N, halogen, Si, B, Al or Zn species crowd only each other (but for O beside a halide or oxide precursor), and that all the rest crowd each other. In DFT's layers those groups do crowd each other. The assumption stands in for a real layer's defects and for reactions on top of it, so the groups' amounts can add up to more than a real face holds. One further run has a single group. Where a layer was calculated in two cells, and its lone fragment binds more strongly in the wider one than in the narrower, that gain is left out, as is any smaller repulsion."}, "checks_against_measurements": ["This model missed our pass mark against published processes (70% of each outcome right, and temperatures within 50 K, better than guessing their median and 75% in order). So did an earlier version, whose cases guided its changes. It ran at its own doses, on flat faces, and is fitted to no case, but wasn't built blind to any. Growth counted, self-limited or not, at any temperature that the paper tried, unless one foreign solid stayed favoured. The figures are rev-vdW-DF2's. Its new cases are too few for a pass. Of 6 processes that grew the metal, it grew it in 3, but all of those are just old cases with one more dose. In 6 that grew an oxide or a nitride, it grew no metal, but nothing else either. For 7 precursors, its temperatures of decomposition were a mean 219 K from the published ones (42% of the absolute temperature; +162 K with its sign), or 120 K (23%; +40 K) if their carbon can become graphite, against 85 K for guessing their median. Many of the published ones are only upper bounds, and one is disputed. On the old cases, which are no test of the changes, it grew the metal in 19 of the 24 that did (RPBE in 4, and rev-vdW-DF2 in 2 if every adsorbate crowds every other), and wrongly in 3 of the 11 that didn't. It was off by 78 K (16%; +58 K) in 18 lowest reported temperatures of growth, against 47 K for guessing, and by 267 K (50%; +255 K) in 8 of decomposition, or 126 K (24%; +37 K) with graphite, against 86 K. Temperatures outside 50 to 650 °C count as those ends, and without graphite 9 of the 15 precursors didn't decompose below 650 °C. Most of the processes that grew the metal burn the ligands of Ru, Rh or Ir, and none confirms the model's growth from a chloride, or of a silicide or an aluminide.", "Against the tabulated enthalpies of 26 whole reactions of 12 precursors (halides, carbonyls and RuO₄), for each molecule of precursor, the mean absolute error was 1.57 eV (47% of the mean size) in rev-vdW-DF2, 1.59 (47%) in r²SCAN+rVV10, 1.94 (57%) in optB88-vdW and 1.76 (52%) in RPBE. Every one was too far uphill in every method, so the methods' spread doesn't show this error. VASP repeated three of them in all but RPBE, and was a further 0.05 to 0.36 eV uphill (2% to 13% of the error). In rev-vdW-DF2, 93 differences between them of over 0.3 eV (5.1 on average) were 15% off, and 95% had the right sign. So rev-vdW-DF2 missed our pass mark (0.5 eV and 15%). For 3 that burn two precursors' ligands, the mean absolute error was 5.53 eV (8.9% of the mean size) in rev-vdW-DF2, 4.46 (7.1%) in r²SCAN+rVV10, 5.67 (9.1%) in optB88-vdW and 4.88 (7.8%) in RPBE. So rev-vdW-DF2 missed our pass mark (the same).", "Against 15 barriers of small molecules on Ru, Rh, Ir and NiAl, derived from measurements (three are those of functionals that match molecular beams, one of them RPBE), the mean absolute error was 0.41 eV (46% of the mean size) in rev-vdW-DF2, 0.50 (55%) in r²SCAN+rVV10, 0.35 (39%) in optB88-vdW and 0.16 (18%) in RPBE. On average rev-vdW-DF2 put the 7 from the gas 0.56 eV (77%) too low, the 5 splittings on the surface 0.29 eV (31%) too low and the 3 recombinations 0.28 eV (22%) too high. In rev-vdW-DF2, 29 differences between them of over 0.2 eV (0.87 on average) were 58% off, and 86% had the right sign. So rev-vdW-DF2 missed our pass mark (0.2 eV and 25%, with differences under 50% off and 85% right in sign). RPBE met it. Trends between faces are barely tested. No measured case had a halogen, a precursor or a large ligand, or was on Mo or a silicide.", "Against 9 binding energies of H, O and small molecules on Ru, Rh and Ir, derived from measurements, the mean absolute error was 0.33 eV (29% of the mean size) in rev-vdW-DF2, 0.49 (43%) in r²SCAN+rVV10, 0.33 (29%) in optB88-vdW and 0.29 (25%) in RPBE. In rev-vdW-DF2, all of them were too strong. RPBE's error is mostly that of NH₃ and two alkanes, which it binds too weakly or not at all. In rev-vdW-DF2, 7 differences between them of over 0.2 eV (0.61 on average) were 25% off, and 100% had the right sign. So rev-vdW-DF2 missed our pass mark (0.2 eV and 25%, with differences under 50% off and 85% right in sign). Trends between faces are barely tested. No measured case had a halogen, a precursor or a large ligand, or was on Mo or a compound."], "this_network": {"fragments": 82, "steps": {"with a saddle": 111, "with no saddle on their lowest proposed path": 1, "with an estimated top": 1}, "layers": 12}, "how_steps_are_given": "Each functional's list is the reaction energy and the barrier (electronic, in eV), and log10 of the rate constant per second at 200, 300 and 400 °C. All are for the bare face, and count from reactants that lie apart, so crowding changes them. A rate is the constant times each reactant's coverage, and a landing's is for one site at its dose's pressure. The bonds and the prefactor are rev-vdW-DF2's, and the prefactor goes with the electronic barrier at 300 °C. The lists of fastest steps rank only scissions, chosen transfers and desorption, and not additions or most other reverse steps, which may be faster.", "cycle": {"simulation": "rev-vdW-DF2's at 400 °C", "outcome": "self-limited growth", "its last cycle's balance for each Rh atom, to two figures, without traces but with side reactions, which an endless supply of gas can make huge": "Rh(MeCp)(chd)(g) + 20 H2O(g) → Rh(s) + 0.28 C6H6(g) + 10 CO2(g) + 0.23 CO(g) + 27 H2(g)", "route": "One closed route along that cycle's net flows, for one unit of Rh. Others run beside it, so its net reaction needn't be the balance.", "net": {"reaction": "Rh(MeCp)(chd)(g) + 24 H2O(g) → Rh(s) + 12 CO2(g) + 63/2 H2(g)", "electronic energy, and free energy at 200, 300 and 400 °C with each gas at 1 bar, in eV": {"rev-vdW-DF2": [10.72, -4.22, -6.18, -8.23], "r²SCAN+rVV10": [13.22, -1.72, -3.68, -5.73], "optB88-vdW": [9.36, -5.57, -7.53, -9.58], "RPBE": [9.64, -5.3, -7.26, -9.31]}, "agreement": "The functionals agree on the sign at 300 °C, where they differ by up to 3.85 eV, or 62% of its mean size.", "by_other_methods": {"about": "Enthalpy at 298 K, partly from measurement. The gases and the solid's free atoms are in each method, in Gaussians, with rev-vdW-DF2's vibrations. The atoms condense by their elements' measured enthalpies of sublimation (CRC Handbook, 2000), and a compound forms from its elements in rev-vdW-DF2. It has no spin–orbit coupling, whose lowering of a heavy atom would put deposition further downhill. No rate or simulation uses it. Against the tabulated enthalpies of 12 reductions of gaseous halides and oxides by H₂, the mean absolute error was 0.46 eV (20% of the mean size) in ωB97M-V, 0.55 (23%) in ωB97M(2) and 0.35 (15%) in CCSD(T). So ωB97M-V missed our pass mark (0.5 eV and 15%). On the 26 reactions by which the slabs' methods were checked, the mean absolute error was 0.72 eV (21% of the mean size) in ωB97M-V, 0.85 (25%) in ωB97M(2) and 0.32 (9.4%) in CCSD(T). On the 3 that burn ligands, the mean absolute error was 1.68 eV (2.7% of the mean size) in ωB97M-V, 1.68 (2.7%) in ωB97M(2) and 0.32 (2.1%) in CCSD(T) (on the 1 that gave a value). No scored case had Rh or Ir.", "enthalpy_at_25_°C_eV": {"CCSD(T)": 9.85, "ωB97M-V": 9.4, "ωB97M(2)": 9.2}}}, "doses": [{"dose": "Rh(MeCp)(chd)", "sum": "Rh(MeCp)(chd)(g) → Rh(s) + CCHCHCHC* + 7/4 CCHCHC* + 17/4 H2(g)", "steps": [{"step": "Rh(MeCp)(chd)(g) → Rh(MeCp)(chd)*", "rev-vdW-DF2": [-1.35, 0.0, 3.7, 3.7, 3.6], "r²SCAN+rVV10": [-1.73, 0.0, 3.7, 3.7, 3.6], "optB88-vdW": [-1.36, 0.0, 3.7, 3.7, 3.6], "RPBE": [0.51, 0.51, -6.1, -5.1, -4.3]}, {"step": "Rh(MeCp)(chd)* → Rh(cyclo[C(CH2)CHCHCHCH])(chd)* + H*", "rev-vdW-DF2": [-2.24, 0.35, 10.3, 10.7, 11.1], "r²SCAN+rVV10": [-2.54, 0.31, 10.7, 11.1, 11.4], "optB88-vdW": [-2.16, 0.45, 9.2, 9.9, 10.3], "RPBE": [-1.04, 0.53, 8.4, 9.1, 9.7], "bonds_at_the_saddle": "C–H 1.43 Å", "log10_prefactor": 13.8}, {"step": "Rh(cyclo[C(CH2)CHCHCHCH])(chd)* → Rh(chd)* + cyclo[C(CH2)CHCHCHCH]*", "note": "Its lowest proposed path had no saddle. Any further barrier is the height of a pose on that path over the lowest one.", "rev-vdW-DF2": [-0.29, 0.21, 10.7, 11.1, 11.3], "r²SCAN+rVV10": [-0.23, 0.2, 10.8, 11.1, 11.4], "optB88-vdW": [-0.29, 0.21, 10.7, 11.1, 11.3], "RPBE": [-0.85, 0.18, 11.0, 11.3, 11.6], "log10_prefactor": 12.9}, {"step": "Rh(chd)* → Rh(cyclo[CH2CHCHCHCHCH])* + H*", "rev-vdW-DF2": [-0.45, 0.58, 6.8, 7.7, 8.3], "r²SCAN+rVV10": [-0.64, 0.51, 7.5, 8.3, 8.8], "optB88-vdW": [-0.33, 0.63, 6.2, 7.2, 7.9], "RPBE": [0.3, 1.04, 1.8, 3.5, 4.8], "bonds_at_the_saddle": "C–H 1.18 Å", "log10_prefactor": 12.7}, {"step": "Rh(cyclo[CH2CHCHCHCHCH])* → Rh* + cyclo[CH2CHCHCHCHCH]*", "note": "Its top is the highest of several saddles.", "rev-vdW-DF2": [-0.04, 0.8, 4.4, 5.8, 6.9], "r²SCAN+rVV10": [-0.05, 0.88, 3.5, 5.1, 6.2], "optB88-vdW": [-0.01, 0.79, 4.4, 5.9, 6.9], "RPBE": [0.1, 0.73, 5.1, 6.4, 7.3], "bonds_at_the_saddle": "Rh–C 2.10 Å", "log10_prefactor": 12.8}, {"step": "cyclo[CH2CHCHCHCHCH]* → C6H6* + H*", "rev-vdW-DF2": [-0.6, 0.34, 10.4, 10.8, 11.2], "r²SCAN+rVV10": [-0.66, 0.33, 10.4, 10.9, 11.2], "optB88-vdW": [-0.53, 0.43, 9.5, 10.1, 10.5], "RPBE": [-0.47, 0.44, 9.3, 10.0, 10.4], "bonds_at_the_saddle": "C–H 1.51 Å", "log10_prefactor": 13.8}, {"step": "cyclo[C(CH2)CHCHCHCH]* → cyclo[C(CH)CHCHCHCH]* + H*", "rev-vdW-DF2": [0.47, 0.96, 4.2, 5.7, 6.8], "r²SCAN+rVV10": [0.44, 0.96, 4.2, 5.7, 6.8], "optB88-vdW": [0.59, 1.08, 2.9, 4.7, 5.9], "RPBE": [0.59, 1.08, 2.9, 4.7, 5.9], "bonds_at_the_saddle": "C–H 1.65 Å", "log10_prefactor": 14.2}, {"step": "C6H6* → cyclo[CCHCHCHCHCH]* + H*", "rev-vdW-DF2": [0.63, 1.13, 3.0, 4.9, 6.2], "r²SCAN+rVV10": [0.56, 1.11, 3.2, 5.1, 6.4], "optB88-vdW": [0.72, 1.22, 2.1, 4.1, 5.5], "RPBE": [0.7, 1.21, 2.2, 4.2, 5.6], "bonds_at_the_saddle": "C–H 1.72 Å", "log10_prefactor": 14.8}, {"step": "cyclo[C(CH)CHCHCHCH]* → cyclo[C(C)CHCHCHCH]* + H*", "rev-vdW-DF2": [-0.03, 0.57, 8.2, 9.1, 9.7], "r²SCAN+rVV10": [-0.13, 0.51, 8.8, 9.6, 10.1], "optB88-vdW": [0.06, 0.65, 7.3, 8.4, 9.1], "RPBE": [0.05, 0.63, 7.5, 8.5, 9.2], "bonds_at_the_saddle": "C–H 1.58 Å", "log10_prefactor": 14.1}, {"step": "cyclo[CCHCHCHCHCH]* → cyclo[CCCHCHCHCH]* + H*", "rev-vdW-DF2": [0.38, 1.03, 4.0, 5.8, 7.1], "r²SCAN+rVV10": [0.47, 1.14, 2.8, 4.8, 6.2], "optB88-vdW": [0.28, 0.94, 5.0, 6.6, 7.8], "RPBE": [-0.12, 0.56, 9.0, 9.9, 10.6], "bonds_at_the_saddle": "C–H 1.47 Å", "log10_prefactor": 14.8}, {"step": "cyclo[CCCHCHCHCH]* → CCHCHCHCHC*", "rev-vdW-DF2": [-0.56, 0.77, 5.6, 6.9, 7.9], "r²SCAN+rVV10": [-0.77, 0.78, 5.4, 6.8, 7.8], "optB88-vdW": [-0.36, 0.84, 4.8, 6.3, 7.3], "RPBE": [-0.05, 0.8, 5.2, 6.6, 7.6], "bonds_at_the_saddle": "C–C 1.95 Å", "log10_prefactor": 13.7}, {"step": "cyclo[C(C)CHCHCHCH]* → cyclo[C(C)CCHCHCH]* + H*", "rev-vdW-DF2": [0.6, 1.14, 3.0, 4.9, 6.2], "r²SCAN+rVV10": [0.61, 1.19, 2.4, 4.4, 5.8], "optB88-vdW": [0.59, 1.13, 3.1, 5.0, 6.3], "RPBE": [0.45, 1.01, 4.3, 6.0, 7.2], "bonds_at_the_saddle": "C–H 1.63 Å", "log10_prefactor": 14.9}, {"step": "cyclo[C(C)CCHCHCH]* → CCHCHCHCC*", "rev-vdW-DF2": [-0.41, 0.73, 6.2, 7.6, 8.5], "r²SCAN+rVV10": [-0.42, 0.79, 5.5, 7.0, 8.0], "optB88-vdW": [-0.47, 0.71, 6.4, 7.7, 8.6], "RPBE": [-0.63, 0.57, 7.9, 9.0, 9.7], "bonds_at_the_saddle": "C–C 1.94 Å", "log10_prefactor": 13.9}, {"step": "CCHCHCHCHC* → CCHCHCCHC* + H*", "rev-vdW-DF2": [0.15, 0.88, 6.1, 7.5, 8.4], "r²SCAN+rVV10": [0.08, 0.96, 5.3, 6.8, 7.8], "optB88-vdW": [0.28, 0.93, 5.6, 7.1, 8.1], "RPBE": [0.29, 0.82, 6.7, 8.0, 8.9], "bonds_at_the_saddle": "C–H 1.54 Å", "log10_prefactor": 15.2}, {"step": "CCHCHCCHC* → CHCCHCHC* + C*", "times": "1/4", "rev-vdW-DF2": [0.24, 1.34, -0.4, 2.0, 3.8], "r²SCAN+rVV10": [0.23, 1.43, -1.3, 1.3, 3.1], "optB88-vdW": [0.16, 1.23, 0.8, 3.0, 4.6], "RPBE": [0.08, 1.16, 1.5, 3.6, 5.1], "bonds_at_the_saddle": "C–C 2.15 Å", "log10_prefactor": 13.8}, {"step": "CCHCHCCHC* → CCHCHC* + CHC*", "times": "3/4", "rev-vdW-DF2": [0.28, 1.46, -1.2, 1.5, 3.3], "r²SCAN+rVV10": [0.19, 1.47, -1.3, 1.4, 3.2], "optB88-vdW": [0.33, 1.51, -1.7, 1.0, 2.9], "RPBE": [0.28, 1.5, -1.6, 1.1, 3.0], "bonds_at_the_saddle": "C–C 1.95 Å", "log10_prefactor": 14.3}, {"step": "CCHCHCHCC* → CCHCHCHC* + C*", "rev-vdW-DF2": [-0.44, 0.83, 4.7, 6.1, 7.1], "r²SCAN+rVV10": [-0.67, 0.8, 4.9, 6.3, 7.3], "optB88-vdW": [-0.29, 0.92, 3.7, 5.3, 6.4], "RPBE": [-0.06, 0.98, 3.0, 4.7, 6.0], "bonds_at_the_saddle": "C–C 1.97 Å", "log10_prefactor": 13.4}, {"step": "CHCCHCHC* → CCHCHC* + CH*", "times": "1/4", "rev-vdW-DF2": [-0.42, 0.83, 4.2, 5.6, 6.7], "r²SCAN+rVV10": [-0.61, 0.8, 4.5, 5.9, 6.9], "optB88-vdW": [-0.27, 0.89, 3.6, 5.1, 6.3], "RPBE": [-0.22, 0.88, 3.6, 5.2, 6.3], "bonds_at_the_saddle": "C–C 2.35 Å", "log10_prefactor": 13.0}, {"step": "C* + H* → CH*", "times": "1/2", "rev-vdW-DF2": [-0.28, 0.74, 5.5, 6.9, 7.8], "r²SCAN+rVV10": [-0.17, 0.82, 4.7, 6.2, 7.3], "optB88-vdW": [-0.35, 0.74, 5.5, 6.9, 7.9], "RPBE": [-0.37, 0.73, 5.6, 7.0, 8.0], "bonds_at_the_saddle": "C–H 1.61 Å", "log10_prefactor": 13.4}, {"step": "CHC* + CH* → CHCHC*", "times": "3/4", "rev-vdW-DF2": [0.07, 1.21, 0.1, 2.3, 3.9], "r²SCAN+rVV10": [0.16, 1.35, -1.4, 1.2, 2.9], "optB88-vdW": [0.0, 1.17, 0.5, 2.7, 4.2], "RPBE": [0.01, 1.19, 0.3, 2.5, 4.1], "bonds_at_the_saddle": "C–C 2.00 Å", "log10_prefactor": 13.0}, {"step": "CHCHC* + C* → CCHCHC*", "times": "3/4", "rev-vdW-DF2": [-0.54, 0.99, 2.3, 4.2, 5.5], "r²SCAN+rVV10": [-0.39, 1.15, 0.7, 2.8, 4.3], "optB88-vdW": [-0.56, 1.0, 2.2, 4.1, 5.4], "RPBE": [-0.59, 0.99, 2.4, 4.2, 5.5], "bonds_at_the_saddle": "C–C 2.08 Å", "log10_prefactor": 12.9}, {"step": "2 H* → H2*, with no saddle by assumption", "times": "17/4", "note": "Many starts of H2* fell apart as they relaxed on the learned potential PET-MAD, so the simulation lets it split and rejoin with no saddle, beside any path that has one. DFT didn't test that.", "reaction_energy_eV": {"rev-vdW-DF2": 0.57, "r²SCAN+rVV10": 0.62, "optB88-vdW": 0.53, "RPBE": 0.53}}, {"step": "H2* → H2(g)", "times": "17/4", "rev-vdW-DF2": [0.47, 0.47, 9.4, 10.2, 10.7], "r²SCAN+rVV10": [0.65, 0.65, 7.4, 8.6, 9.3], "optB88-vdW": [0.39, 0.39, 10.3, 10.9, 11.3], "RPBE": [0.22, 0.22, 12.0, 12.3, 12.6], "log10_prefactor": 14.3}, {"step": "Rh* → Rh(s)", "reaction_energy_eV": {"rev-vdW-DF2": -1.55, "r²SCAN+rVV10": -1.62, "optB88-vdW": -1.47, "RPBE": -1.36}}]}, {"dose": "H2O", "sum": "CCHCHCHC* + 7/4 CCHCHC* + 24 H2O(g) → 12 CO2(g) + 109/4 H2(g)", "steps": [{"step": "CCHCHCHC* → CHCHCHC* + C*", "rev-vdW-DF2": [0.58, 1.68, -4.7, -1.6, 0.5], "r²SCAN+rVV10": [0.44, 1.68, -4.7, -1.7, 0.5], "optB88-vdW": [0.71, 1.69, -4.8, -1.8, 0.4], "RPBE": [0.76, 1.72, -5.2, -2.0, 0.2], "bonds_at_the_saddle": "C–C 2.31 Å", "log10_prefactor": 13.1}, {"step": "CHCHCHC* → CCHCHC* + H*", "rev-vdW-DF2": [-0.25, 0.33, 10.8, 11.2, 11.5], "r²SCAN+rVV10": [-0.31, 0.3, 11.0, 11.4, 11.7], "optB88-vdW": [-0.21, 0.38, 10.2, 10.7, 11.1], "RPBE": [-0.23, 0.36, 10.4, 10.9, 11.3], "bonds_at_the_saddle": "C–H 1.57 Å", "log10_prefactor": 14.1}, {"step": "CCHCHC* → CHCHC* + C*", "times": "11/4", "rev-vdW-DF2": [0.54, 1.53, -2.7, 0.0, 2.0], "r²SCAN+rVV10": [0.39, 1.54, -2.8, 0.0, 1.9], "optB88-vdW": [0.56, 1.56, -3.1, -0.3, 1.7], "RPBE": [0.59, 1.58, -3.3, -0.4, 1.6], "bonds_at_the_saddle": "C–C 2.08 Å", "log10_prefactor": 13.5}, {"step": "CHCHC* → CHC* + CH*", "times": "11/4", "rev-vdW-DF2": [-0.07, 1.14, 2.0, 4.1, 5.5], "r²SCAN+rVV10": [-0.16, 1.19, 1.5, 3.6, 5.1], "optB88-vdW": [0.0, 1.17, 1.7, 3.8, 5.2], "RPBE": [-0.01, 1.18, 1.6, 3.7, 5.2], "bonds_at_the_saddle": "C–C 2.00 Å", "log10_prefactor": 14.1}, {"step": "H2O(g) → H2O*", "times": "24", "rev-vdW-DF2": [-0.5, 0.0, 5.3, 5.2, 5.2], "r²SCAN+rVV10": [-0.64, 0.0, 5.3, 5.2, 5.2], "optB88-vdW": [-0.51, 0.0, 5.3, 5.2, 5.2], "RPBE": [-0.08, 0.0, 3.7, 3.8, 3.9]}, {"step": "CHC* → CH* + C*", "times": "11/4", "rev-vdW-DF2": [-0.45, 0.87, 3.6, 5.2, 6.3], "r²SCAN+rVV10": [-0.57, 0.85, 3.9, 5.4, 6.5], "optB88-vdW": [-0.45, 0.86, 3.7, 5.2, 6.3], "RPBE": [-0.42, 0.87, 3.6, 5.1, 6.3], "bonds_at_the_saddle": "C–C 2.29 Å", "log10_prefactor": 12.8}, {"step": "CH* → C* + H*", "times": "11/2", "rev-vdW-DF2": [0.28, 1.03, 3.5, 5.2, 6.4], "r²SCAN+rVV10": [0.17, 0.98, 3.9, 5.6, 6.8], "optB88-vdW": [0.35, 1.09, 2.8, 4.6, 5.9], "RPBE": [0.37, 1.1, 2.7, 4.5, 5.9], "bonds_at_the_saddle": "C–H 1.61 Å", "log10_prefactor": 14.2}, {"step": "2 H* → H2*, with no saddle by assumption", "times": "109/4", "values": "as above"}, {"step": "H2* → H2(g)", "times": "109/4", "values": "as above"}, {"step": "CO2* → CO2(g)", "times": "12", "rev-vdW-DF2": [0.17, 0.17, 12.3, 12.4, 12.5], "r²SCAN+rVV10": [0.27, 0.27, 11.3, 11.6, 11.8], "optB88-vdW": [0.23, 0.23, 11.7, 11.9, 12.1], "RPBE": [-0.11, 0.0, 13.0, 13.1, 13.1], "log10_prefactor": 14.0}, {"step": "H2O* + O* → 2 OH*", "times": "24", "rev-vdW-DF2": [0.26, 0.37, 8.8, 9.2, 9.6], "r²SCAN+rVV10": [0.11, 0.37, 8.7, 9.2, 9.5], "optB88-vdW": [0.26, 0.38, 8.7, 9.2, 9.5], "RPBE": [0.53, 0.53, 6.8, 7.7, 8.5], "bonds_at_the_saddle": "O–H 1.32 Å, H–O 1.14 Å", "log10_prefactor": 12.5}, {"step": "OH* → H* + O*", "times": "48", "rev-vdW-DF2": [-0.29, 1.0, 4.3, 5.8, 6.9], "r²SCAN+rVV10": [-0.29, 1.11, 3.1, 4.8, 6.1], "optB88-vdW": [-0.25, 1.05, 3.8, 5.4, 6.6], "RPBE": [-0.3, 0.97, 4.6, 6.1, 7.1], "bonds_at_the_saddle": "O–H 1.36 Å", "log10_prefactor": 14.6}, {"step": "C* + O* → CO*", "times": "12", "rev-vdW-DF2": [-0.96, 1.84, -6.1, -2.7, -0.3], "r²SCAN+rVV10": [-0.79, 2.03, -8.2, -4.4, -1.8], "optB88-vdW": [-1.0, 1.84, -6.1, -2.7, -0.3], "RPBE": [-1.24, 1.8, -5.7, -2.4, 0.0], "bonds_at_the_saddle": "C–O 1.86 Å", "log10_prefactor": 13.5}, {"step": "CO* + O* → CO2*", "times": "12", "rev-vdW-DF2": [0.95, 1.43, -2.1, 0.6, 2.5], "r²SCAN+rVV10": [1.12, 1.54, -3.2, -0.3, 1.7], "optB88-vdW": [0.86, 1.39, -1.6, 1.0, 2.9], "RPBE": [0.38, 1.36, -1.2, 1.3, 3.1], "bonds_at_the_saddle": "O–C 1.78 Å", "log10_prefactor": 13.2}]}]}, "competing_reactions": {"fastest_steps_of_each_reactant_and_ligand": {"Rh(MeCp)(chd)*": [{"step": "Rh(MeCp)(chd)* → Rh(cyclo[C(CH2)CHCHCHCH])(chd)* + H*", "values": "as above"}, {"step": "Rh(MeCp)(chd)* → Rh(chd)* + (MeCp)*", "note": "Its top isn't a converged saddle, but is held where a learned potential's was.", "rev-vdW-DF2": [-2.11, 0.34, 8.5, 9.1, 9.5], "r²SCAN+rVV10": [-2.26, 0.36, 8.3, 8.9, 9.4], "optB88-vdW": [-2.11, 0.34, 8.5, 9.1, 9.6], "RPBE": [-1.68, 0.43, 7.6, 8.4, 8.9], "log10_prefactor": 12.1}, {"step": "Rh(MeCp)(chd)* → Rh(cyclo[CH2CHCHCHCHCH])(MeCp)* + H*", "rev-vdW-DF2": [-2.38, 0.72, 6.3, 7.4, 8.2], "r²SCAN+rVV10": [-2.69, 0.77, 5.7, 7.0, 7.8], "optB88-vdW": [-2.24, 0.74, 6.1, 7.3, 8.1], "RPBE": [-0.91, 0.61, 7.5, 8.4, 9.1], "bonds_at_the_saddle": "C–H 1.48 Å", "log10_prefactor": 13.8}, {"step": "Rh(MeCp)(chd)* → Rh(MeCp)(chd)(g)", "rev-vdW-DF2": [1.35, 1.35, 3.0, 5.4, 7.1], "r²SCAN+rVV10": [1.73, 1.73, -1.1, 2.1, 4.3], "optB88-vdW": [1.36, 1.36, 2.8, 5.3, 7.0], "RPBE": [-0.51, 0.0, 13.0, 13.1, 13.1], "log10_prefactor": 17.3}], "H2O*": [{"step": "H2O* → H2O(g)", "rev-vdW-DF2": [0.5, 0.5, 10.1, 10.8, 11.3], "r²SCAN+rVV10": [0.64, 0.64, 8.6, 9.6, 10.2], "optB88-vdW": [0.51, 0.51, 10.0, 10.7, 11.2], "RPBE": [0.08, 0.08, 13.0, 13.1, 13.1], "log10_prefactor": 15.2}, {"step": "H2O* + O* → 2 OH*", "values": "as above"}, {"step": "H2O* → OH* + H*", "rev-vdW-DF2": [-0.03, 0.92, 4.4, 5.8, 6.7], "r²SCAN+rVV10": [-0.17, 0.97, 3.9, 5.4, 6.4], "optB88-vdW": [0.01, 0.95, 4.1, 5.5, 6.5], "RPBE": [0.24, 1.01, 3.5, 5.0, 6.1], "bonds_at_the_saddle": "O–H 1.53 Å", "log10_prefactor": 13.9}], "(MeCp)*": [{"step": "(MeCp)* → cyclo[C(CH2)CHCHCHCH]* + H*", "rev-vdW-DF2": [-0.42, 0.38, 10.3, 10.8, 11.2], "r²SCAN+rVV10": [-0.51, 0.34, 10.8, 11.2, 11.5], "optB88-vdW": [-0.34, 0.47, 9.3, 10.0, 10.5], "RPBE": [-0.21, 0.56, 8.4, 9.3, 9.8], "bonds_at_the_saddle": "C–H 1.42 Å", "log10_prefactor": 14.1}], "chd*": [{"step": "chd* → cyclo[CH2CHCHCHCHCH]* + H*", "rev-vdW-DF2": [-0.62, 0.29, 10.2, 10.7, 11.1], "r²SCAN+rVV10": [-0.73, 0.28, 10.3, 10.8, 11.1], "optB88-vdW": [-0.52, 0.32, 9.9, 10.4, 10.8], "RPBE": [-0.45, 0.31, 10.0, 10.5, 10.9], "bonds_at_the_saddle": "C–H 1.14 Å", "log10_prefactor": 13.3}, {"step": "chd* → chd(g)", "rev-vdW-DF2": [2.4, 2.4, -7.2, -2.7, 0.4], "r²SCAN+rVV10": [2.81, 2.81, -11.5, -6.3, -2.7], "optB88-vdW": [2.3, 2.3, -6.1, -1.9, 1.1], "RPBE": [0.7, 0.7, 11.0, 12.2, 13.1], "log10_prefactor": 18.4}]}, "the_precursor_alone": {"about": "One dose and purge of the precursor on the clean face at 400 °C, in rev-vdW-DF2's simulation.", "gases_given_off_less_taken_up_per_nm2": {"H2(g)": 6.8, "Rh(MeCp)(chd)(g)": -1.7, "C6H6(g)": 0.38, "chd(g)": 0.0058}, "left_on_each_nm2": {"CCHCHC*": 2.4, "CCHCHCHC*": 1.7}, "one_of_its_routes": "Rh(MeCp)(chd)(g) → Rh(s) + C6H6(g) + CCHCHCHC* + 1/4 CCHCHC* + 11/4 H2(g)", "steps": [{"step": "Rh(MeCp)(chd)(g) → Rh(MeCp)(chd)*", "values": "as above"}, {"step": "Rh(MeCp)(chd)* → Rh(cyclo[C(CH2)CHCHCHCH])(chd)* + H*", "values": "as above"}, {"step": "Rh(cyclo[C(CH2)CHCHCHCH])(chd)* → Rh(chd)* + cyclo[C(CH2)CHCHCHCH]*", "values": "as above"}, {"step": "Rh(chd)* → Rh(cyclo[CH2CHCHCHCHCH])* + H*", "values": "as above"}, {"step": "Rh(cyclo[CH2CHCHCHCHCH])* → Rh* + cyclo[CH2CHCHCHCHCH]*", "values": "as above"}, {"step": "cyclo[CH2CHCHCHCHCH]* → C6H6* + H*", "values": "as above"}, {"step": "cyclo[C(CH2)CHCHCHCH]* → cyclo[C(CH)CHCHCHCH]* + H*", "values": "as above"}, {"step": "C6H6* → C6H6(g)", "rev-vdW-DF2": [2.39, 2.39, -7.8, -3.4, -0.4], "r²SCAN+rVV10": [2.81, 2.81, -12.3, -7.1, -3.5], "optB88-vdW": [2.21, 2.21, -5.9, -1.8, 1.0], "RPBE": [0.61, 0.61, 11.1, 12.2, 13.0], "log10_prefactor": 17.6}, {"step": "cyclo[C(CH)CHCHCHCH]* → cyclo[C(C)CHCHCHCH]* + H*", "values": "as above"}, {"step": "cyclo[C(C)CHCHCHCH]* → cyclo[C(C)CCHCHCH]* + H*", "values": "as above"}, {"step": "cyclo[C(C)CCHCHCH]* → CCHCHCHCC*", "values": "as above"}, {"step": "CCHCHCHCC* → CCHCHCHC* + C*", "values": "as above"}, {"step": "C* + H* → CH*", "times": "1/2", "values": "as above"}, {"step": "CH* + C* → CHC*", "times": "1/4", "rev-vdW-DF2": [0.45, 1.33, -1.1, 1.3, 3.1], "r²SCAN+rVV10": [0.57, 1.42, -2.1, 0.5, 2.4], "optB88-vdW": [0.45, 1.31, -1.0, 1.5, 3.2], "RPBE": [0.42, 1.3, -0.8, 1.6, 3.3], "bonds_at_the_saddle": "C–C 2.29 Å", "log10_prefactor": 13.0}, {"step": "CHC* + CH* → CHCHC*", "times": "1/4", "values": "as above"}, {"step": "CHCHC* + C* → CCHCHC*", "times": "1/4", "values": "as above"}, {"step": "2 H* → H2*, with no saddle by assumption", "times": "11/4", "values": "as above"}, {"step": "H2* → H2(g)", "times": "11/4", "values": "as above"}, {"step": "Rh* → Rh(s)", "values": "as above"}]}, "by_thermodynamics": {"about": "Each reactant's most favourable overall reaction by itself or with the film, whatever its rate, among the calculated solids and this network's gases, by rev-vdW-DF2's free energy at 300 °C.", "Rh(MeCp)(chd)": {"reaction": "Rh(MeCp)(chd)(g) → Rh(s) + 33/4 C(s) + 15/4 CH4(g)", "electronic energy, and free energy at 200, 300 and 400 °C with each gas at 1 bar, in eV": {"rev-vdW-DF2": [-4.95, -6.7, -7.03, -7.34], "r²SCAN+rVV10": [-5.11, -6.86, -7.19, -7.49], "optB88-vdW": [-5.15, -6.9, -7.22, -7.53], "RPBE": [-4.02, -5.77, -6.1, -6.41]}, "agreement": "The functionals agree on the sign at 300 °C, where they differ by up to 1.12 eV, or 16% of its mean size."}, "H2O": "none"}, "decomposition_in_the_gas": {"method": "Single points in Gaussian bases in our DFT code, on PBE0-D3(BJ) structures, for the single steps that a search with the learned potential OrbMol-v2 found likeliest. Saddles have transition-state theory's rates, and bonds that break without one a ceiling, from rejoining at every collision. The rates are for 10 Pa of the vapour in 100 Pa of N2, and are forward ones alone, so less is lost where the products rejoin. Surfaces, chains and routes of several steps aren't counted, and can be far faster. Against 5 measured rates of silanes' and aluminium alkyls' eliminations at high pressure, the rates were off by a mean factor of 18.1 in ωB97M-V, 19.8 in PBE0-D3(BJ) and 86.0 in r²SCAN-D4. As free-energy barriers, in ωB97M-V, 8 differences between them of over 0.2 eV (0.68 on average) were 29% off, and 100% had the right sign. So ωB97M-V missed our pass mark (tenfold, with differences under 50% off and 85% right in sign). No transition metal's rate was checked, nor the slowing at low pressure. These rates aren't in the simulation.", "Rh(MeCp)(chd)": {"fastest_at_400_°C": "Rh(MeCp)(chd) → Rh(MeCp) + chd", "doubts": ["A cyclic diene can pass its hydrogens to the metal and on to another ligand, or lose them as H2, in several steps, which the total lacks.", "Some of these results are doubtful; see the notes after them."], "log10 of a ceiling on the calculated channels' forward rate per second at 200, 300 and 400 °C": {"ωB97M-V": [-13.5, -7.5, -3.3], "PBE0-D3(BJ)": [-15.7, -9.3, -4.8], "r²SCAN-D4": [-18.0, -11.2, -6.4], "ωB97M(2)": [-20.7, -13.4, -8.3], "CCSD(T)": [-19.2, -12.2, -7.3]}, "notes_on_the_results": {"doubts": ["The fastest channel, Rh(MeCp)(chd) → Rh(MeCp) + chd, needs a change of spin, so its real rate may be lower by many powers of ten.", "ωB97M-V's energy of Rh(MeCp)(chd) → Rh(MeCp) + chd is 52 kJ/mol below CCSD(T)'s 373 (both electronic), so the main value is unsure."]}}, "H2O": {"fastest_at_400_°C": "H2O → OH + H", "log10 of a ceiling on the calculated channels' forward rate per second at 200, 300 and 400 °C": {"ωB97M-V": [-45.4, -36.0, -29.4], "PBE0-D3(BJ)": [-44.1, -35.0, -28.5], "r²SCAN-D4": [-44.1, -34.9, -28.5], "ωB97M(2)": [-45.7, -36.3, -29.6], "CCSD(T)": [-45.7, -36.3, -29.6]}}}}, "simulated_growth": {"about": "Simulated every 25 °C. Growth is the metal's atoms a nm² in the last cycle, and counts from 0.15. It's unlimited, as in chemical vapour deposition, if it's over 30 or if a dose of the precursor by itself still deposits over a quarter as much after 200 to 1,900 s of it, on the shared steps, which lack any traps or routes that this cycle's add. That deposit may then still be changing, by tenfold or more. What one reactant deposits otherwise is named at about that share, and etching is a net loss of the metal. Such rates assume an endless supply of gas. Self-limited growth needn't be saturated, since the cycle may clear the residues that stop a reactant by itself. A window is where growth is self-limited, the metal's share of the deposit is within 9 at.% of the film's, the precursor doesn't go on depositing with its residues, and no foreign solid is named. One is named only if it's favoured at the end of every dose (in unlimited growth, of the precursor's), among the elements and the incomplete set of compounds, nearly all binary, that were calculated. The face also has to hold over one atom a nm² of each of its foreign elements, even if only in whole ligands, so a solid may be favoured within a window too. Of several, the one that gains most for each of its atoms is named, though another may be more stable. Where the cycles swing, and no solid passes that test in all of them, one that passes it in over half of them is named. Wherever growth passed those tests as self-limited, up to five cycles were also run with the precursor's dose 100 times as long, and likewise with that of any co-reactant with Al or Zn. The precursor's part of a deposit is its metal, and that co-reactant's is all the rest. Unless that part was then under 4.5 atoms a nm², or under 7.5 times the usual growth, whole runs followed with the dose 10 and 100 times as long, and one that swings gives its mean. A rise from one length to the next is steep if each usual dose's length adds over 0.15 atoms a nm², and over a quarter of the usual growth. Growth doesn't count as self-limited where that part passes 45 atoms a nm² (80 for the precursor on a metal, with a co-reactant of Si or B, or with one of Al or Zn where the precursor alone deposits under 0.15) with or after a steep rise, even if it then levels off. Where the hundredfold dose gave under 45, but over 13.5 and over 22.5 times the usual growth, a dose 1,000 times as long was run too, which counts only if its own rise is steep. All those runs start from the clean face, which a longer dose can poison sooner, so a rise can be missed. The amounts are given up to 400 °C, and not for the further runs. All four functionals put every checked deposition from a halide, a carbonyl or RuO4 too far uphill, by about half of its enthalpy's mean size, so a lack of growth, or etching, may be false even where they agree.", "doubt": "The precursor's carbon has no sink in the model's main runs, so any that stays shuts the face, and limits the growth by assumption. A lack of deposition by the precursor alone, or a window's upper end, is therefore no sign that it's stable. In the other limit, if its carbon can also become graphite with no barrier, which may be too easy, the precursor alone first goes on depositing at 375 °C in rev-vdW-DF2. Only bare C atoms and chains become graphite, so any other fragments can jam the face, and delay that by over 100 K. Whether rev-vdW-DF2 has a window rests on which adsorbates are assumed to crowd each other.", "rev-vdW-DF2": {"outcomes": {"50 to 325 °C": "no growth of Rh, with solid C favoured", "350 °C": "self-limited growth, with solid C favoured", "375 to 650 °C": "self-limited growth"}, "°C": [100, 150, 200, 250, 300, 350, 400], "Rh in a cycle": [0, 0, 0, 0, 0, 1.8, 1.9], "Rh from the precursor alone, with no sink for its carbon": [0, 0, 0, 0, 0, 0, 0], "Rh from the precursor alone, if its residues can form solids, and its carbon graphite, with no barrier": [0, 0, 0, 0, 0, 0, 2.4], "earlier_cycles_that_did_grow_where_the_last_doesn't,_if_ten_or_more": {"325 °C": 11}, "C left in broken ligands by its first dose": [17, 18, 19, 19, 19, 18, 18], "at_325_°C_where_the_cycles_give_no_growth": {"left_on_each_nm2": {"O*": 8.1, "CCHCHCHC*": 3.6, "CCHCHC*": 0.3}, "most_limiting_step": "cyclo[C(CH2)CHCHCHCH]* → cyclo[C(CH2)CHCHCHCH](g), in the dose and purge of Rh(MeCp)(chd). Its barrier on the bare face is 3.69 eV. Made ten times faster both ways, it raises the growth a few cycles later from 0.002 to 0.0041, the most of 35 tried that pile up no residue. Over the last 20 of 200 more cycles the mean growth is 0.0025 with that haste, and 0.001 without."}}, "r²SCAN+rVV10": {"outcomes": {"50 to 325 °C": "no growth of Rh, with solid C favoured", "350 °C": "self-limited growth, with solid C favoured", "375 to 650 °C": "self-limited growth"}, "°C": [100, 150, 200, 250, 300, 350, 400], "Rh in a cycle": [0, 0, 0, 0, 0, 1.2, 2.1], "Rh from the precursor alone, with no sink for its carbon": [0, 0, 0, 0, 0, 0, 0], "Rh from the precursor alone, if its residues can form solids, and its carbon graphite, with no barrier": [0.013, 0, 0, 0, 0, 0, 2.7], "C left in broken ligands by its first dose": [18, 18, 19, 19, 19, 19, 19], "at_325_°C_where_the_cycles_give_no_growth": {"left_on_each_nm2": {"O*": 8.7, "CCHCHCHC*": 3.5, "CCHCHC*": 0.41}, "most_limiting_step": "CHCHC* → CHC* + CH*, in the dose and purge of H2O. Its barrier on the bare face is 1.19 eV. Made ten times faster both ways, it raises the growth a few cycles later from 0.0003 to 0.00058, the most of 33 tried that pile up no residue. Over the last 20 of 200 more cycles the mean growth is 0.00045 with that haste, and 0.00028 without."}}, "optB88-vdW": {"outcomes": {"50 to 300 °C": "no growth of Rh, with solid C favoured", "325 to 350 °C": "self-limited growth, with solid C favoured", "375 to 650 °C": "self-limited growth"}, "°C": [100, 150, 200, 250, 300, 350, 400], "Rh in a cycle": [0, 0, 0, 0, 0, 1.9, 2.1], "Rh from the precursor alone, with no sink for its carbon": [0, 0, 0, 0, 0, 0, 0], "Rh from the precursor alone, if its residues can form solids, and its carbon graphite, with no barrier": [0, 0, 0, 0, 0, 0.021, 2.7], "C left in broken ligands by its first dose": [16, 17, 19, 19, 19, 19, 18], "at_300_°C_where_the_cycles_give_no_growth": {"left_on_each_nm2": {"O*": 8.2, "CCHCHCHC*": 3.7, "CCHCHC*": 0.15}, "most_limiting_step": "cyclo[C(CH2)CHCHCHCH]* → cyclo[C(CH2)CHCHCHCH](g), in the dose and purge of Rh(MeCp)(chd). Its barrier on the bare face is 3.53 eV. Made ten times faster both ways, it raises the growth a few cycles later from 0.0021 to 0.0096, the most of 24 tried that pile up no residue. Over the last 20 of 200 more cycles the mean growth is 0.0092 with that haste, and 0.0019 without."}}, "RPBE": {"outcomes": {"50 to 650 °C": "no growth of Rh"}, "°C": [100, 150, 200, 250, 300, 350, 400], "Rh in a cycle": [0, 0, 0, 0, 0, 0, 0], "Rh from the precursor alone, with no sink for its carbon": [0, 0, 0, 0, 0, 0, 0], "Rh from the precursor alone, if its residues can form solids, and its carbon graphite, with no barrier": [0, 0, 0, 0, 0, 0, 0], "C left in broken ligands by its first dose": [0, 0, 0, 0, 0, 0, 0], "at_400_°C_where_the_cycles_give_no_growth": {"left_on_each_nm2": {"O*": 6.8}, "most_limiting_step": "Rh(MeCp)(chd)* → Rh(cyclo[C(CH2)CHCHCHCH])(chd)* + H*, in the dose and purge of Rh(MeCp)(chd). Its barrier on the bare face is 0.53 eV. Made ten times faster both ways, it raises the growth a few cycles later from 7.6e-07 to 5.6e-06, the most of 36 tried that pile up no residue. Over the last 20 of 200 more cycles the mean growth is 5.6e-06 with that haste, and 7.6e-07 without."}}, "rev-vdW-DF2, if every adsorbate crowds every other": {"50 to 425 °C": "no growth of Rh, with solid C favoured", "450 °C": "self-limited growth, with solid C favoured", "475 to 525 °C": "no growth of Rh, with solid C favoured", "550 to 600 °C": "self-limited growth, with solid C favoured", "625 to 650 °C": "self-limited growth"}}, "one_simulated_cycle": {"about": "Cycle 3 of rev-vdW-DF2's simulation at 400 °C, on each nm². Only the largest amounts are given.", "doses": [{"dose": "Rh(MeCp)(chd)", "gases_given_off_less_taken_up": {"H2(g)": 5.0, "H2O(g)": 2.5, "Rh(MeCp)(chd)(g)": -1.9, "CO2(g)": 0.84, "C6H6(g)": 0.52, "CO(g)": 0.32, "chd(g)": 0.0095}, "left_after_its_purge": {"O*": 3.6, "CCHCHC*": 2.2, "CCHCHCHC*": 1.9}}, {"dose": "H2O", "gases_given_off_less_taken_up": {"H2(g)": 46, "H2O(g)": -41, "CO2(g)": 18, "CO(g)": 0.12, "O2(g)": 0.042}, "left_after_its_purge": {"O*": 8.0}}]}, "simulated_window_up_to_400_°C": {"rev-vdW-DF2": "375 to 400 °C", "r²SCAN+rVV10": "375 to 400 °C", "optB88-vdW": "375 to 400 °C", "RPBE": "none", "agreement": "The functionals disagree on whether there is one.", "rev-vdW-DF2, if every adsorbate crowds every other": "none", "what the precursor's own deposition leaves of each window if its carbon can also become graphite with no barrier": {"rev-vdW-DF2": "none", "r²SCAN+rVV10": "375 °C", "optB88-vdW": "none"}, "caveat": "Within rev-vdW-DF2's window, a long dose of the precursor by itself favours solid C. It might go on decomposing on that solid, which the model can't show, so a real window may end far lower.", "solids_within_a_cycle": "At 400 °C rev-vdW-DF2 favours solid C after Rh(MeCp)(chd), by 0.81 eV an atom. The model keeps such atoms on top, for another dose to remove, so a real film may be less pure, or that solid.", "self-limited growth, without the window's other conditions": {"rev-vdW-DF2": "350 to 400 °C", "r²SCAN+rVV10": "350 to 400 °C", "optB88-vdW": "325 to 400 °C", "RPBE": "none"}}}